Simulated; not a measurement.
{"formula": "CaCuP", "space_group": "P6_3/mmc", "property": "point defect", "of": {"defect": "Ca on Cu's site"}, "method": {"name": "HSE06 supercell at one k-point, with the atoms held where r²SCAN left them after a search in PBEsol, and corrected for its size", "program": "VASP 6.6.1, with our DFT code for the band gap and the permittivities, and pydefect 0.10.1 for the correction", "known_error": "This sort of defect wasn't checked systematically, but donors' levels deeper than 0.1 eV were 0.3 eV from measured ones on average, and anion vacancies' 0.5 eV; those tests had no host whose gap r²SCAN closes."}, "notes": ["Charges from +1 to −1 were calculated, in a supercell of 48 atoms whose images lie 10.5 Å apart. There, at one mean-value k-point, away from Γ, VASP relaxed eight defect structures with PBEsol, and then, with r²SCAN, the best at each charge that the defect held. A relaxation stops, often at its first step in the second functional, once it is predicted to gain under 4 meV more in the first or 8 meV in the second, and that gain is counted. One that runs out of steps may have up to 50 meV left. The size correction (after Kumagai and Oba) uses a static permittivity of 16.1 to 19.3 by axis, from our DFT code's perturbation theory with r²SCAN. That functional gives this crystal next to no gap, so the permittivity is a rough one, from a coarse k-mesh that avoids the points of high symmetry, and with the response to a field in HSE06.", "A shallow level's depth isn't the hybrid's own, since the model takes its mass and permittivity from the study in r²SCAN."], "caution": "Some of these results are doubtful; see the notes after them.", "structure": {"cell": {"a": 4.01, "c": 7.895}, "sites": [["Ca", "2a", 0, 0, 0], ["Cu", "2c", "1/3", "2/3", 0.25], ["P", "2d", "1/3", "2/3", 0.75]], "relaxed_in": "r²SCAN", "starting_structure": "a calculated one from the Materials Project"}, "values": {"host_band_gap_eV": 0.41, "stable_charges": [1, 0], "transition_levels": [{"charges": "+1/0", "above_valence_band_eV": 0.38, "below_conduction_band_eV": 0.04, "kind": "shallow donor"}]}, "ground_state": {"method": "r²SCAN", "program": "our DFT code", "energy_above_hull_meV_per_atom": 0, "magnetic_order": "none"}, "notes_on_the_results": {"notes": ["VASP then ran HSE06 on two of the defect's structures and on the perfect cell, with the atoms held. Those are the states that were stable in r²SCAN or might become so, and the hybrid hasn't tested any other charge. The valence-band top is the perfect cell's highest level, moved by r²SCAN's step from its k-point to the true top, and the gap of 0.4 eV is HSE06's by our DFT code.", "As the Fermi level rises through the gap, the defect's charge goes from +1 to 0. (+1/0) is shallow: no deeper state of its electron was found, and a hydrogen-like model with a calculated band mass of 0.75 free-electron masses binds it by roughly 0.035 eV. No negative state was found to be stable in the gap.", "Counting from the valence-band top, the study from r²SCAN's energies, in the same gap, has (+1/0) shallow, about 0.035 eV from the conduction-band bottom by a hydrogen-like model.", "At a charge of +1, it has 4 P at 2.62 to 2.90 Å and 3 Ca at 2.96 Å, where Cu had 3 P at 2.32 Å and 3 Ca at 3.04 Å, and lies 0.8 Å off the site.", "In HSE06 some of the charge is in a band at a charge of 0, so that state is left out.", "At a charge of −1 the extra electrons spread widely from each of the search's usual starting structures that settled in PBEsol, whose conduction band lies too low. So four distorted starting structures were relaxed again at a k-point where that band lies 0.12 eV higher. None gave a settled structure with those electrons localised in the gap. A DX centre isn't ruled out.", "These further numbers aren't settled. A state at a charge of 0 isn't counted, since some of the charge is in a band. If it is counted, then by HSE06's own states, at +1 and 0, (+1/0) lies 0.03 eV below the conduction-band bottom. The energy of so spread an electron depends on the cell. At its one k-point, the perfect crystal's lowest empty level lies 0.27 eV above the conduction-band bottom, and the electron gains up to 0.15 eV by exchange with itself.", "With so narrow a gap in r²SCAN the bands are far from parabolic, so the band mass is rough, and so is a shallow level's depth. Only the nearest neighbours are listed, so longer bonds may be left out.", "In r²SCAN the crystal's bands meet or nearly do, so its step to the valence-band top is rough.", "The remaining notes are on the crystal's structure and ground state.", "The ground state's bands, in r²SCAN, touch or overlap only slightly, and that functional can close a real gap."]}, "run_times": {"this_property": ["Our DFT code, r²SCAN single point (6 atoms, 108 k-points): 5 s on 4 vCPUs (AMD EPYC).", "Our DFT code, HSE06 single point with band energies (6 atoms, 196 k-points, bands at 2 k-points): 32 s on 16 vCPUs (AMD EPYC).", "Our DFT code, r²SCAN single point with band energies (6 atoms, 196 k-points, bands at 4 k-points): 7 s on 4 vCPUs (AMD EPYC).", "Our DFT code, r²SCAN DFPT permittivity and Born charges with their ground state (6 atoms, 108 k-points): 2.4 min on 4 vCPUs (AMD EPYC).", "Our DFT code, HSE06 DFPT permittivity and Born charges with their ground state (6 atoms, 108 k-points): 12 min on 16 vCPUs (AMD EPYC).", "Our DFT code, r²SCAN DFPT Γ-point phonons with their ground state (6 atoms, 108 k-points): 7.9 min on 4 vCPUs (AMD EPYC).", "pydefect, finite-size charge corrections, 8 runs: 2 to 3 s each on 4 vCPUs (AMD EPYC), summing to 20 s.", "Its runs, timed or not, include those on the perfect crystal, and the semilocal search for the defect's structures."]}}